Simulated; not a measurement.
{"formula": "Ce8VS17", "space_group": "C2/m", "property": "orbital make-up of the electronic states", "method": {"name": "r²SCAN, with Löwdin's projections of the states", "program": "our DFT code", "known_error": "In our tests on 61 crystals, our DFT code and VASP agreed within 0.05 eV on a centre and 1 point on a share nine times in ten, but another choice of orbitals often changes a share by 10 to 60% of itself, and typically moves a centre by 0.1 eV, or by 0.3 for an early metal's d and 0.7 for a metal's p."}, "notes": ["Our DFT code projects the states on free atoms' orbitals, made orthogonal by Löwdin's method, and our own script averages over energy, so counts and shares are approximate.", "A shell's centre is the mean energy of the middle 80% of its filled states, over all its element's atoms, and its marks are the means around their 10% and 90% points. Its count includes its share of the bonds, so a formally empty shell has one too.", "The shares of the highest filled and the lowest empty state are means over any states that are degenerate with them. Those within 0.3 eV can differ, since a flatter band nearby can outweigh that state.", "The rest of the states lies in shells that aren't named, such as most elements' outer s, or in no orbital, as between the atoms. Most metals' empty p shells aren't projected on, so their neighbours' counts and shares take in part of that weight.", "The d shell of Ce is wide enough to take in part of the neighbours' states, so its weight in the filled states can be too high.", "These states are calculated without spin–orbit coupling, which would split Ce 4f.", "The remaining notes are on the crystal's structure and ground state.", "r²SCAN leaves the 4f electron of trivalent Ce at the Fermi level, which can make an insulator a metal. A partly filled 4f shell has several states in r²SCAN, and a calculation can end in one that is up to 0.1 eV per atom above the lowest.", "Beside the open 4f shell of trivalent Ce, Eu or Yb, the gap in r²SCAN usually opens at the 4f levels, and was 4 to 8 times too narrow in our tests on five oxides.", "r²SCAN can choose the wrong magnetic order, or give one to a crystal that really has none."], "caution": "The crystal's structure or ground state is in some doubt; see the notes after the results.", "values": {"filled_shells": {"Ce 5d": {"electrons_per_atom": 2.1, "centre_eV": null, "lower_mark_eV": null, "upper_mark_eV": -1.7}, "Ce 4f": {"electrons_per_atom": 1.0, "centre_eV": -1.41, "lower_mark_eV": -2.9, "upper_mark_eV": -0.1}, "V 3d": {"electrons_per_atom": 3.6, "centre_eV": -2.09, "lower_mark_eV": -5.3, "upper_mark_eV": -0.1}, "S 3p": {"electrons_per_atom": 4.5, "centre_eV": -2.63, "lower_mark_eV": -4.3, "upper_mark_eV": -1.2}}, "shares_within_0.3_eV_of_the_valence_band_top_percent": {"Ce 4f": 47, "V 3d": 38, "S 3p": 10, "Ce 5d": 3, "the rest": 2}, "shares_within_0.3_eV_of_the_conduction_band_bottom_percent": {"Ce 4f": 96, "S 3p": 1, "Ce 5d": 1, "V 3d": 1, "the rest": 1}, "shares_of_the_highest_filled_state_percent": {"Ce 4f": 62, "V 3d": 28, "S 3p": 7, "Ce 5d": 2, "the rest": 1}, "shares_of_the_lowest_empty_state_percent": {"Ce 4f": 96, "S 3p": 3, "Ce 5d": 1}, "other_spins_edge_below_the_valence_band_top_eV": 0.32, "other_spins_edge_above_the_conduction_band_bottom_eV": 0.23, "top_and_bottom_have_opposite_spins": false}, "structure": {"cell": {"a": 13.395, "b": 8.511, "c": 10.506, "beta": 100.68}, "sites": [["Ce", "4i", 0.2062, 0, 0.4561], ["Ce", "4i", 0.3158, 0, 0.9772], ["Ce", "8j", 0.0573, 0.2444, 0.7058], ["V", "2a", 0, 0, 0], ["S", "2c", 0, 0, 0.5], ["S", "4i", 0.0602, 0, 0.2239], ["S", "4i", 0.2077, 0, 0.7218], ["S", "4i", 0.3029, 0, 0.2427], ["S", "4i", 0.4784, 0, 0.8326], ["S", "8j", 0.1272, 0.3032, 0.4676], ["S", "8j", 0.1306, 0.1902, 0.973]], "relaxed_in": "r²SCAN", "starting_structure": "a guess, made by putting other elements into another crystal's structure, and relaxing or resizing it with learned potentials"}, "ground_state": {"method": "r²SCAN", "program": "our DFT code", "energy_above_hull_meV_per_atom": 20, "magnetic_order": "ferromagnetic", "kind_of_order_is_decided_in_this_method": false}, "notes_on_the_results": {"notes": ["Part of Ce 5d lies far down, among the s bands, which pull its lower mark down to −12.2 eV, and can pull its centre too, which comes out at −4.25 eV, so neither is given as a value.", "Energies are from the valence-band top, and states are counted down to −12 eV, or −17 for Ce 5d, V 3d and S 3p. A shell may have gaps between its marks, so its centre is a mean and needn't be a level. Weight in a distant band can pull a mark far out, and the centre too.", "The remaining notes are on the crystal's structure and ground state.", "The magnetic order is undecided, since the lowest states are too close to rank with confidence."]}, "run_times": {"this_property": ["Our DFT code, r²SCAN single point with density of states (26 atoms, 48 k-points, 384-point k-mesh for the density of states, spin-polarised): 10 min on 16 vCPUs (Intel Xeon)."]}}